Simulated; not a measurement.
{"formula": "MgS", "space_group": "Fm-3m", "property": "band gap under pressure", "method": {"name": "r²SCAN, from cells of slightly less and more volume with the shape and atoms relaxed, at 0 K", "program": "dft", "known_error": "In our tests of r²SCAN on nine mostly stiff crystals without moments, the gap's dE/d ln V was on average 1.0 eV from the measured one and its dE/dP 7 meV per GPa, though a soft crystal's error per GPa can be many times that."}, "notes": ["The remaining notes are on the crystal's structure and ground state.", "The gap in r²SCAN is typically 20 to 30% too narrow, by our tests."], "caution": "The crystal's structure or ground state is in some doubt; see the notes after the results.", "structure": {"cell": {"a": 5.204}, "sites": [["Mg", "4a", 0, 0, 0], ["S", "4b", 0.5, 0.5, 0.5]], "relaxed_in": "r²SCAN", "starting_structure": "a measured one from the Crystallography Open Database"}, "values": {"gap_slope_with_pressure_meV_per_GPa": 27.0, "gap_slope_with_log_volume_eV": -2.15, "least_direct_gap_slope_with_log_volume_eV": -8.41, "hydrostatic_bulk_modulus_GPa": 79.7}, "measured": ["The measured bulk modulus is 78.9 ± 3.7 GPa (quoted by Gökoğlu et al., Computational Materials Science, 2009).", "Crystals usually soften as they warm, so a modulus that is measured at room temperature tends to lie below the true one at 0 K."], "ground_state": {"method": "r²SCAN", "program": "dft", "energy_above_hull_meV_per_atom": 0, "band_gap_eV": 3.46, "magnetic_order": "none"}, "notes_on_the_results": {"notes": ["With 2% less and more volume (steps of 0.02 in ln V), and the shape and atoms relaxed, the pressure changes by +1.66 and −1.53 GPa, which is a bulk modulus of 79.7 GPa.", "The r²SCAN gap changes by +43 meV when squeezed and by −43 meV when stretched, so dE/d ln V is −2.15 eV and dE/dP is 27.0 meV per GPa.", "The least direct gap changes by +171 meV when squeezed and by −166 meV when stretched, so its dE/d ln V is −8.41 eV and its dE/dP is 105.6 meV per GPa.", "The remaining notes are on the crystal's structure and ground state.", "Learned potentials relaxed some other structures of this formula and put them higher, and DFT didn't calculate them, so one may still be lower."]}, "run_times": {"this_property": ["r²SCAN relaxation in a fixed cell, 3 runs (2 atoms, 1,024 k-points, 1 step): 1 to 5 s each on 4 vCPUs, summing to 10 s.", "r²SCAN single point with band energies, 3 runs (2 atoms, bands at 29 k-points): from 1 s to 3 s (both of those: 6×6×6 k-mesh) on 4 vCPUs (Intel Xeon), summing to 7 s.", "Together these used 68 vCPU-seconds."]}}